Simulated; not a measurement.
{"formula": "MnRh5Zn4", "space_group": "P4/mmm", "property": "electric field gradients and quadrupole couplings", "method": {"name": "r²SCAN", "program": "dft", "known_error": "In our tests on 74 crystals, none a known magnet or with a U, 83 quadrupole couplings lay typically 10% from the measured ones, but small ones can be far off, and in four salts with nearly degenerate d orbitals Fe's Mössbauer splittings were mostly 1.6 to 3 times too large."}, "notes": ["The gradients are for atoms at rest. Vzz is the tensor's principal value of largest size. A coupling is the size of eQVzz/h, for the isotope's tabulated quadrupole moment Q (Stone, IAEA, INDC(NDS)-0833, 2021). A site's number counts its element's sites in the structure's order.", "The gradients are those of the magnetic state, whose order, uneven filling of the orbitals or slight distortion can give a site a gradient or an asymmetry that the structure's symmetry forbids. Where it makes a site's atoms differ, the largest is given. An NQR line leaves out the hyperfine field of that order, which would split it.", "The remaining notes are on the crystal's structure and ground state.", "r²SCAN can give a metal moments that are too large, or that the real one lacks, and can choose the wrong order."], "caution": "Some of these results are doubtful; see the notes after them.", "values": {"sites": {"Mn": {"Vzz_1e21_V_per_m2": -0.22, "asymmetry": 0.79, "Vzz_axis": "at right angles to c", "isotope": "55Mn", "quadrupole_coupling_size_MHz": 1.72, "highest_NQR_line_MHz": 0.471}, "Rh1": {"Vzz_1e21_V_per_m2": null}, "Rh2": {"Vzz_1e21_V_per_m2": -2.11, "asymmetry": 0.47}, "Rh3": {"Vzz_1e21_V_per_m2": null}, "Zn1": {"Vzz_1e21_V_per_m2": -0.22, "asymmetry": 0.38, "isotope": "67Zn", "quadrupole_coupling_size_MHz": 0.659, "highest_NQR_line_MHz": 0.193}, "Zn2": {"Vzz_1e21_V_per_m2": -0.08, "asymmetry": 0.47, "isotope": "67Zn", "quadrupole_coupling_size_MHz": 0.246, "highest_NQR_line_MHz": 0.071}}}, "structure": {"cell": {"a": 2.992, "c": 14.961}, "sites": [["Mn", "1a", 0, 0, 0], ["Rh", "1d", 0.5, 0.5, 0.5], ["Rh", "2h", 0.5, 0.5, 0.1015], ["Rh", "2h", 0.5, 0.5, 0.3008], ["Zn", "2g", 0, 0, 0.2025], ["Zn", "2g", 0, 0, 0.4008]], "relaxed_in": "r²SCAN", "starting_structure": "a calculated one from the Alexandria database"}, "ground_state": {"method": "r²SCAN", "program": "dft", "energy_above_hull_meV_per_atom": 6, "magnetic_order": "antiferromagnetic"}, "notes_on_the_results": {"notes": ["In 10²¹ V/m², Vzz comes out as +0.13 (asymmetry 0.05) at Rh1 and +0.23 (asymmetry 0.23) at Rh3. That isn't given as a value, since it changes much with the k-points.", "At Mn, a coarser mesh of k-points changes the gradient by 18%.", "By Löwdin's projections, Mn's d orbitals hold 5.49 electrons, and dxy + dx²−y² − (dxz + dyz)/2 − dz² is 0.00, with z along the axis of Vzz. These counts move charge from anions to cations, so they compare only between sites with like neighbours, and to about 0.03 electron. A positive imbalance makes Vzz more positive, but uneven p orbitals, which aren't counted, often outweigh it.", "At Rh2, Zn1 and Zn2, a coarser mesh of k-points may change the gradient by up to a quarter, or by 0.04 × 10²¹ V/m² where it is small."]}, "run_times": {"this_property": ["r²SCAN single point with electric field gradients, 2 runs (40 atoms, spin-polarised): 86 s (112 k-points) and 1.8 min (210 k-points) on 16 vCPUs (AMD EPYC).", "r²SCAN single point (40 atoms, 180 k-points, spin-polarised): 2.4 min on 16 vCPUs (AMD EPYC).", "Together these used 90 vCPU-minutes."]}}